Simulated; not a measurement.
{"formula": "Na3Sr2MoO6", "space_group": "C2/m", "property": "a calculation that gave no result", "of": {"calculation": "magnetocrystalline anisotropy", "settings": {"functional": "r2SCAN", "self-consistent": false}}, "method": {"name": "magnetocrystalline anisotropy, for the crystal as relaxed in r²SCAN+U (U = 2.7 eV on Mo)", "program": "dft"}, "notes": ["The remaining notes are on the crystal's structure and ground state.", "The gap in r²SCAN+U may be too narrow, but a U on Mo or W can also open a gap in a crystal that is really a metal.", "r²SCAN+U can choose the wrong magnetic order, or give one to a crystal that really has none.", "A U can give moments to a compound with one d electron that really has none, as it does the metal SrVO₃, and VO₂, whose ions really pair."], "structure": {"cell": {"a": 5.944, "b": 10.437, "c": 5.806, "beta": 109.41}, "sites": [["Na", "2a", 0, 0, 0], ["Na", "4g", 0, 0.3564, 0], ["Sr", "4h", 0, 0.168, 0.5], ["Mo", "2d", 0, 0.5, 0.5], ["O", "4i", 0.2815, 0, 0.7075], ["O", "8j", 0.2051, 0.3656, 0.7149]], "relaxed_in": "r²SCAN+U (U = 2.7 eV on Mo)", "starting_structure": "a calculated one from the Alexandria database"}, "ground_state": {"method": "r²SCAN+U", "program": "dft", "energy_above_hull_meV_per_atom": 43, "magnetic_order": "antiferromagnetic"}, "notes_on_the_results": {"notes": ["The anisotropy is not settled, since second variation couldn't be solved, and self-consistent runs alone aren't made for an order of so low a symmetry. The finest k-mesh has 60 points, with a smearing of 0.05 eV."]}, "run_times": {"this_calculation": ["r²SCAN single point with force-theorem magnetic anisotropy, stopped by an error (24 atoms, 32 k-points, spin-polarised): 66 s on 16 vCPUs (Intel Xeon).", "r²SCAN single point, 2 runs (24 atoms, spin-polarised): 51 s (32 k-points) and 80 s (60 k-points) on 16 vCPUs (Intel Xeon).", "pymatgen, Ewald sums of magnetic dipoles: 1 s on 4 vCPUs (Intel Xeon).", "Together these used 53 vCPU-minutes."]}}